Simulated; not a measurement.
{"formula": "AlF3", "space_group": "R-3c", "property": "a dopant's or impurity's charge states, levels and formation energy", "of": {"defect": "interstitial Au"}, "series": ["Guests between the atoms in AlF3 (R-3c)", "Au between the atoms in different crystals"], "results": {"r²SCAN": {"method": {"name": "r²SCAN supercell at one k-point, searched from several starting structures in PBEsol, corrected for its size, and set against HSE06's band edges, with the energies of the states that are stable or nearly so from a larger supercell of 152 atoms", "program": "VASP 6.6.1 for the supercells and the alignment of the band edges, and our DFT code for the host's permittivities, gap in HSE06 and competing phases, with our own scripts for the search, the relaxations and the size correction", "known_error": "As it's run here, against 10 measured levels of interstitials (all in Si or Ge), this method was 0.08 eV off on average, or 7% of the gap (18% at worst), where guessing mid-gap is 27% off. Any that it didn't find in the gap (2) count as at its edge. That passed our mark. As it's run here, against 33 measured levels of 4d and 5d metals on a site (21 in Si or Ge), this method was 0.18 eV off on average, or 14% of the gap (35% at worst), and mostly too high, where guessing mid-gap is 26% off. Any that it didn't find in the gap (5) count as at its edge. That passed our mark. The tests of the method as it's run here weren't blind: the calculation, and our rules for which values count, were refined after results on those cases had been seen, though nothing was fitted to them. Formation energies were checked only for 8 interstitial 3d metals in Si, and were 0.43 eV (16%) from measured ones on average, and mostly too low.", "formation_energies": "They are VASP's, all lowered by 0.07 eV, which is our DFT code's difference from it on single points at a charge of +1, each with its own elements. That is because VASP's PAW files here are lighter."}, "values": {"host_band_gap_in_HSE06_eV": 10.52, "stable_charges": [2, 1, 0, -1], "transition_levels": [{"charges": "+2/+1", "above_valence_band_eV": 2.06, "below_conduction_band_eV": 8.45}, {"charges": "+1/0", "above_valence_band_eV": 7.17, "below_conduction_band_eV": 3.34}, {"charges": "0/-1", "above_valence_band_eV": 7.24, "below_conduction_band_eV": 3.28}], "formation_energy_with_fermi_level_at_valence_band_top_eV": {"+3": -2.36, "+2": -2.44, "+1": -0.38, "0": 6.79, "-1": 14.03}, "formation_energy_with_fermi_level_in_mid_gap_eV": 4.87, "growth_for_these_energies": {"favours_the_defect": "most", "chemical_potentials_from_elements_at_0_K_eV": {"Au": 0.0}, "in_equilibrium_with": ["elemental Au"]}, "unpaired_electrons": {"+2": 1, "+1": 0, "0": 1, "-1": 0}, "capture_of_a_carrier": {"charge_before": 0, "captures": "hole", "zero_phonon_line_eV": 7.17, "relaxation_energy_eV": 1.61, "mean_phonon_energy_meV": 62, "huang_rhys_factor": 26.1, "classical_barrier_to_nonradiative_capture_eV": 4.78, "emission_peak_if_radiative_eV": 5.56, "emission_width_at_300_K_eV": 0.82}}, "bader_charges": {"method": "Bader's partition of r²SCAN's density in our DFT code, on VASP's structures and spins, in units of e. They are usually much smaller than formal charges.", "by_the_cell's_charge": {"+2": {"guest": 1.28, "nearest_neighbours": [{"element": "F", "count": 6, "mean_charge": -0.82, "in_the_perfect_crystal": -0.89}]}, "+1": {"guest": 0.7, "nearest_neighbours": [{"element": "F", "count": 9, "mean_charge": -0.87, "in_the_perfect_crystal": -0.89}]}, "0": {"guest": 0.07, "nearest_neighbours": [{"element": "F", "count": 12, "mean_charge": -0.89, "in_the_perfect_crystal": -0.89}]}, "−1": {"guest": -0.7, "nearest_neighbours": [{"element": "Al", "count": 2, "mean_charge": 2.61, "in_the_perfect_crystal": 2.66}, {"element": "F", "count": 8, "mean_charge": -0.89, "in_the_perfect_crystal": -0.89}]}}}, "second_code": {"method": "Our DFT code repeated the stable states in r²SCAN as single points on VASP's structures and spins, with its own PAW files and its own energies of the elements. It then searched each for a lower electronic state, with the spin free and the atoms held. The structures, the band edges, any change in a larger supercell and any hydrogen-like estimate are taken from the first calculation, so those aren't checked.", "levels_above_valence_band": {"(+2/+1)": {"VASP_eV": 2.06, "dft_eV": 2.14, "difference_as_percent_of_the_gap": 0.8}, "(+1/0)": {"VASP_eV": 7.17, "dft_eV": 7.24, "difference_as_percent_of_the_gap": 0.6}, "(0/−1)": {"VASP_eV": 7.24, "dft_eV": 7.16, "difference_as_percent_of_the_gap": -0.7}}, "formation_energy_from_the_elements_in_mid_gap": {"VASP_eV": 4.94, "dft_eV": 4.88, "difference_as_percent": -1.4}, "search_by_charge": {"+2": "It found no state more than 0.05 eV lower.", "+1": "It found no state more than 0.05 eV lower.", "0": "It found no state more than 0.05 eV lower.", "−1": "It found no state more than 0.05 eV lower."}}, "g0w0": {"method": "Our DFT code ran G₀W₀ from r²SCAN, without spin–orbit coupling, on the host's own cell, with a k-mesh of 3×3×3, and on the defect's closed shells, with the supercell's 64 sites and one k-point. A closed shell's quasiparticle gives the level with the atoms held, and our own code corrects that for the cell's size, taking its charge as a point. VASP's energy of the relaxation that follows is added where an electron leaves, and subtracted where one arrives. A level that takes several electrons at once is the mean of its steps. These levels weren't converged in the cell's size or checked against measurements, and a d or f level can depend strongly on the functional from which G₀W₀ starts.", "host's_gap_eV": 13.68, "levels": {"(+2/+1)": {"r²SCAN's_level_as_percent_of_HSE06's_gap": 20, "G₀W₀'s_level_above_its_valence_band_eV": 3.84, "as_percent_of_its_gap": 28, "steps": [{"from_charge": 1, "to_charge": 2, "G₀W₀'s_level_with_the_atoms_held_eV": 2.45, "r²SCAN's_relaxation_energy_eV": 1.41, "change_in_a_larger_supercell_eV": -0.02}]}, "(+1/0)": {"r²SCAN's_level_as_percent_of_HSE06's_gap": 68, "G₀W₀'s_level_above_its_valence_band_eV": 9.08, "as_percent_of_its_gap": 66, "steps": [{"from_charge": 1, "to_charge": 0, "G₀W₀'s_level_with_the_atoms_held_eV": 10.8, "r²SCAN's_relaxation_energy_eV": 1.62, "change_in_a_larger_supercell_eV": -0.11}]}, "(0/−1)": {"r²SCAN's_level_as_percent_of_HSE06's_gap": 69, "G₀W₀'s_level_above_its_valence_band_eV": 9.02, "as_percent_of_its_gap": 66, "steps": [{"from_charge": -1, "to_charge": 0, "G₀W₀'s_level_with_the_atoms_held_eV": 6.39, "r²SCAN's_relaxation_energy_eV": 2.76, "change_in_a_larger_supercell_eV": -0.13}]}}}}, "HSE06": {"method": {"name": "HSE06 supercell at one k-point, with the atoms relaxed from where r²SCAN left them after a search in PBEsol, and also from where the other hybrid did, and corrected for its size, with r²SCAN's changes of energy in a larger supercell of 152 atoms", "program": "Our DFT code, after the semilocal runs in VASP 6.6.1, with our own scripts for the search, the relaxations and the size correction", "known_error": "As it's run here, against 9 measured levels of interstitials (all in Si or Ge), this method was 0.13 eV off on average, or 12% of the gap (28% at worst), where guessing mid-gap is 26% off. Any that it didn't find in the gap (2) count as at its edge. That missed our pass mark, since it lacked over a fifth of the levels. It gave no value for 1 more. As it's run here, against 33 measured levels of 4d and 5d metals on a site (21 in Si or Ge), this method was 0.12 eV off on average, or 10% of the gap (32% at worst), and mostly too high, where guessing mid-gap is 26% off. Any that it didn't find in the gap (6) count as at its edge. That passed our mark. The tests of the method as it's run here weren't blind: the calculation, and our rules for which values count, were refined after results on those cases had been seen, though nothing was fitted to them."}, "values": {"host_band_gap_eV": 10.54, "stable_charges": [2, 1, -1], "further_charges_may_be_stable": true, "transition_levels": [{"charges": "+2/+1", "above_valence_band_eV": 1.94, "below_conduction_band_eV": 8.61}, {"charges": "+1/-1", "above_valence_band_eV": 7.28, "below_conduction_band_eV": 3.27}]}}, "DD-RSH-CAM": {"method": {"name": "DD-RSH-CAM supercell at one k-point, with the atoms relaxed from where r²SCAN left them after a search in PBEsol, and corrected for its size, with r²SCAN's changes of energy in a larger supercell of 152 atoms", "program": "Our DFT code, after the semilocal runs in VASP 6.6.1, with our own scripts for the search, the relaxations and the size correction", "known_error": "As it's run here, against 9 measured levels of interstitials (all in Si or Ge), this method was 0.23 eV off on average, or 20% of the gap (54% at worst), and mostly too high, where guessing mid-gap is 26% off. Any that it didn't find in the gap (2) count as at its edge. That missed our pass mark, since it lacked over a fifth of the levels. It gave no value for 1 more. As it's run here, against 31 measured levels of 4d and 5d metals on a site (21 in Si or Ge), this method was 0.17 eV off on average, or 13% of the gap (32% at worst), and mostly too high, where guessing mid-gap is 25% off. Any that it didn't find in the gap (6) count as at its edge. That passed our mark. It gave no value for 2 more. The tests of the method as it's run here weren't blind: the calculation, and our rules for which values count, were refined after results on those cases had been seen, though nothing was fitted to them."}, "values": {"stable_charges": null, "transition_levels": null}}}, "agreement": "The functionals r²SCAN and HSE06 agree that this defect can turn positive (a donor level) or negative (an acceptor level), but not on its charges: in r²SCAN it is stable at a charge of +2, +1, 0 and −1; in HSE06 at +2, +1 and −1. A level counts here however deep it is, and needn't dope the crystal. Further charges may be stable in HSE06. The defect has no settled list of charges in DD-RSH-CAM. The one level that can be compared is (+2/+1): r²SCAN and HSE06 put it 20% and 18% of the way up their gaps, and differ by 2% of the gap. Levels that aren't settled in DD-RSH-CAM are left out of this comparison, and may differ more. These results aren't independent: the hybrids start from r²SCAN's structures and spins, or from each other's, and try no other charge, and r²SCAN takes HSE06's band edges.", "formation_energy_from_the_elements_in_mid_gap": {"about": "The guest comes from its element at 0 K, and any atom that it replaces returns to its own, so no compound limits their chemical potentials. The Fermi level is in the middle of HSE06's gap, and each method has its own lowest charge there. The elements have r²SCAN's structures and magnetic orders in each method, but for weak moments and moves worth under 0.05 eV, and any change that r²SCAN found in a larger supercell is added in each. Unless it's noted otherwise, the r²SCAN and rev-vdW-DF2 values are VASP's, shifted by our DFT code's difference from it on single points in r²SCAN. The HSE06 value comes from the same code and supercells as its levels, with no dispersion forces. The rev-vdW-DF2 value comes from single points in VASP on r²SCAN's structures and spins, at each charge within 0.5 eV of the lowest in r²SCAN. HSE06's and rev-vdW-DF2's formation energies haven't been checked against measurements.", "r²SCAN": {"program": "VASP, shifted towards our DFT code", "charge": 1, "energy_eV": 4.88}, "HSE06": {"program": "our DFT code", "charge": 1, "energy_eV": 5.08, "by_charge_with_fermi_level_at_valence_band_top_eV": {"+2": -2.13, "+1": -0.19, "−1": 14.36}}, "rev-vdW-DF2": {"program": "VASP, shifted towards our DFT code", "charge": 1, "energy_eV": 5.11}, "agreement": {"on_the_sign": "they agree", "spread_eV": 0.23, "spread_as_percent_of_the_mean_size": 5}}, "explaining_quantities": {"about": "These are for the first supercell, and the charges that came out stable, except those whose energy is only an estimate. Each functional relaxes from the last one's structure, and stops once it's predicted to gain under 8 meV more (16 in r²SCAN, after its first step), so distances may be a few hundredths of an Å off its own minimum, or still the last one's. One k-point can split bonds that should be equal, by as much as 6% for a soft centre in a narrow gap, and so a splitting of that size doesn't show a real distortion. A guest's move off its site may be false too. Orbitals are Kohn–Sham ones at the supercell's one k-point, which misses the band edges, and count from that functional's own valence-band top with no correction for the cell's charge, so they aren't transition levels. The nearest atoms needn't all be bonded.", "host_band_edges_on_r²SCAN's_structure_with_the_mean_potentials_aligned": {"r²SCAN": {"valence_band_top_eV": 0.0, "conduction_band_bottom_eV": 9.08}, "HSE06": {"valence_band_top_eV": -1.18, "conduction_band_bottom_eV": 9.34}}, "host_static_permittivity_in_r²SCAN_principal_values": [4.7, 4.7, 5.0], "r²SCAN": {"moments_and_shares": "within VASP's atomic spheres", "by_charge": {"+2": {"nearest_atoms_Å": {"F": [2.09, 2.1, 2.28, 2.44, 2.45, 2.48, 2.56, 2.57, 2.6, 2.6]}, "largest_move_of_a_host_atom_Å": 0.23, "the_cell's_moment_μB": 1, "moment_on_the_guest_μB": 0.7, "highest_filled_orbital": {"eV": 0.86, "percent_on_the_guest": 72}, "lowest_empty_orbital": {"eV": 1.77, "percent_on_the_guest": 73}}, "+1": {"no_atom_moved_in_this_functional": true, "nearest_atoms_Å": {"F": [2.26, 2.26, 2.26, 2.57, 2.57, 2.58, 2.58, 2.58, 2.58]}, "largest_move_of_a_host_atom_Å": 0.24, "the_cell's_moment_μB": 0, "highest_filled_orbital": {"eV": 2.74, "percent_on_the_guest": 86}, "lowest_empty_orbital": {"eV": 6.86, "percent_on_the_guest": 63}}, "0": {"nearest_atoms_Å": {"F": [2.39, 2.39, 2.39, 2.67, 2.67, 2.67, 2.68, 2.68, 2.68, 2.87, 2.88, 2.88]}, "largest_move_of_a_host_atom_Å": 0.38, "the_cell's_moment_μB": 1, "moment_on_the_guest_μB": 0.44, "highest_filled_orbital": {"eV": 6.17, "percent_on_the_guest": 64}, "lowest_empty_orbital": {"eV": 6.97, "percent_on_the_guest": 63}}, "-1": {"nearest_atoms_Å": {"Al": [2.35, 2.42], "F": [2.43, 2.67, 2.72, 2.76, 2.78, 2.8, 2.84, 2.85, 2.89]}, "largest_move_of_a_host_atom_Å": 2.22, "the_cell's_moment_μB": 0, "highest_filled_orbital": {"eV": 4.38, "percent_on_the_guest": 66}, "lowest_empty_orbital": {"eV": 9.42, "percent_on_the_guest": 36}}}}, "HSE06": {"moments_and_shares": "Hirshfeld's and Voronoi's, in our DFT code", "by_charge": {"+2": {"nearest_atoms_Å": {"F": [2.08, 2.09, 2.29, 2.43, 2.44, 2.45, 2.57, 2.57, 2.6, 2.6]}, "largest_move_of_a_host_atom_Å": 0.22, "the_cell's_moment_μB": 1, "moment_on_the_guest_μB": 0.73, "highest_filled_orbital": {"eV": 0.85, "percent_on_the_guest": 63}, "lowest_empty_orbital": {"eV": 3.64, "percent_on_the_guest": 71}}, "+1": {"nearest_atoms_Å": {"F": [2.26, 2.26, 2.26, 2.57, 2.57, 2.57, 2.57, 2.57, 2.57, 2.81, 2.81, 2.81]}, "largest_move_of_a_host_atom_Å": 0.23, "the_cell's_moment_μB": 0, "highest_filled_orbital": {"eV": 2.96, "percent_on_the_guest": 80}, "lowest_empty_orbital": {"eV": 8.69, "percent_on_the_guest": 43}}, "-1": {"nearest_atoms_Å": {"F": [2.3, 2.68, 2.73, 2.8, 2.82, 2.86], "Al": [2.34, 2.47]}, "largest_move_of_a_host_atom_Å": 2.48, "the_cell's_moment_μB": 0, "highest_filled_orbital": {"eV": 5.22, "percent_on_the_guest": 51}, "lowest_empty_orbital": {"eV": 10.72, "percent_on_the_guest": 26}}}}}, "structure": {"host": {"relaxed_in": "r²SCAN", "relaxed_by": "our DFT code", "cell": {"a": 4.884, "c": 12.484}, "sites": [["Al", "6b", 0, 0, 0], ["F", "18e", 0.4135, 0, 0.25]], "starting_structure": "a measured one from the Crystallography Open Database"}, "defect_in_r²SCAN": {"supercell_vectors_Å": [[-4.884, -8.459, 0.0], [-9.768, 0.0, 0.0], [-4.884, -2.82, -8.323]], "the_16_nearest_atoms_from_the_guest_by_charge_Å": {"+2": [["F", 0.74, 1.95, 0.1], ["F", 0.75, -1.96, -0.1], ["F", -2.28, 0.0, 0.0], ["F", 1.22, -0.38, -2.08], ["F", 1.22, 0.37, 2.09], ["F", 2.48, -0.01, 0.0], ["F", -0.6, 1.42, -2.05], ["F", -0.6, -1.43, 2.05], ["F", -1.23, -1.05, -2.03], ["F", -1.23, 1.04, 2.04], ["F", -1.67, 2.47, -0.02], ["F", -1.67, -2.47, 0.03], ["Al", 2.33, 1.49, 1.14], ["Al", 2.33, -1.5, -1.14], ["Al", -0.28, 2.97, -1.1], ["Al", -0.28, -2.98, 1.1]], "+1": [["F", -2.26, 0.0, 0.0], ["F", 1.13, 1.95, 0.0], ["F", 1.13, -1.96, 0.0], ["F", 1.45, -0.37, -2.09], ["F", -0.4, -1.44, 2.1], ["F", 1.45, 0.38, 2.1], ["F", -1.05, -1.07, -2.1], ["F", -1.05, 1.07, 2.1], ["F", -0.4, 1.45, -2.1], ["F", -1.41, -2.45, 0.0], ["F", 2.83, 0.0, 0.0], ["F", -1.42, 2.45, 0.0], ["Al", 2.53, -1.45, -1.08], ["Al", -0.01, -2.91, 1.08], ["Al", -2.52, -1.46, -1.08], ["Al", 2.53, 1.45, 1.08]], "0": [["F", 1.19, 2.07, 0.0], ["F", -2.39, 0.0, 0.0], ["F", 1.2, -2.07, 0.0], ["F", -0.41, -1.49, 2.18], ["F", -1.09, 1.11, 2.18], ["F", 1.5, -0.39, -2.18], ["F", -0.41, 1.49, -2.18], ["F", -1.09, -1.1, -2.18], ["F", 1.5, 0.39, 2.18], ["F", 2.87, 0.0, 0.0], ["F", -1.44, -2.49, 0.0], ["F", -1.44, 2.5, 0.0], ["Al", -0.01, -2.88, 1.07], ["Al", 2.5, -1.43, -1.07], ["Al", -2.49, -1.45, -1.07], ["Al", 2.5, 1.44, 1.07]], "-1": [["Al", 0.7, -1.83, 1.3], ["Al", -2.24, -0.58, -0.69], ["F", -0.89, 0.82, -2.1], ["F", 1.76, -0.08, -2.01], ["F", -0.49, 2.67, 0.2], ["F", 2.22, -1.62, 0.24], ["F", 2.59, 1.01, 0.17], ["F", -2.57, 1.12, 0.1], ["F", 1.19, -0.5, 2.53], ["F", -0.9, 1.32, 2.36], ["F", -2.46, -1.11, 1.02], ["F", -1.52, -1.9, -1.73], ["F", 1.02, 2.36, -1.82], ["Al", 0.6, 1.03, -2.96], ["F", 0.17, -3.22, 0.22], ["Al", 3.1, -0.44, -0.82]]}}}, "notes": {"on all the methods": ["Charges from +3 to −1 were calculated, in a supercell of 64 atoms whose images lie 9.8 Å apart. There, at one mean-value k-point, away from Γ, VASP relaxed 128 defect structures with PBEsol, and then, with r²SCAN, the best at each charge that the defect held. A relaxation stops, often at its first step in the second functional, once it is predicted to gain under 4 meV more in the first or 8 meV in the second (16 after its first step), and that gain is counted. One that runs out of steps may have up to 50 meV left. The size correction (after Kumagai and Oba) uses a static permittivity of 4.7 to 5.0 by axis. Of the structures in PBEsol, 96 began from random places, at charges of +3, +2, +1, 0 and −1, and two of these came to no usable end. An earlier best structure at each such charge was also relaxed further in PBEsol, towards a tolerance of 0.2 meV. Where PBEsol left other forms near the best there, the lowest few were relaxed in r²SCAN too. Last, seven in PBEsol began from the best structure of a nearby charge. That stage found no clearly lower state that is counted. Since the first supercell's size can decide between close structures, two more of them, at a charge of −1, were relaxed in r²SCAN in a larger one too. So was one that came of relaxing a winner's structure at a nearby charge in the first supercell, at a charge of +1. For the charge −1 such a structure lies 0.27 eV (3% of HSE06's gap) below the earlier choice there, and 0.27 eV below it in the first supercell. It takes that one's place in both cells. A structure that was replaced didn't go on to the hybrids, in which it could be the lower.", "Only its likeliest places and some random ones were calculated, so a lower one may have been missed.", "A guest that takes a host atom's site, and leaves that atom between the others, can count as this defect too, but the search often misses such forms. The values aren't compared with those of the two as separate defects, which may cost less.", "Every value leaves out spin–orbit coupling, which in r²SCAN hardly changes the host's gap. It is strong in the 5d shell of Au, so any level or spin that involves that shell is less sure.", "The host was relaxed with its symmetry kept. On a coarser k-mesh that both codes took, VASP's gap with the supercell's PAW files differs from our DFT code's in HSE06 by −0.041 eV (−0.4%), and in DD-RSH-CAM by −0.172 eV (−1.1%). The conduction-band bottom is set by our DFT code's gap, so depths below it from VASP's cells would change by as much against VASP's own.", "DD-RSH-CAM's share of exact exchange comes from the electronic permittivity in r²SCAN, and wasn't made self-consistent. Fitted to the screening in the random-phase approximation on r²SCAN's bands, its inverse range is 1.55 Å⁻¹.", "The search can still miss a lower structure. In 91 settled defects of a random sample, twelve further random starting structures at each charge that they held lowered the least energy at some Fermi level by over 0.1 eV in 11, in r²SCAN's first supercell. The median of those falls was 0.4 eV (17% of the gap), and the largest 1.9 eV. Counting unstable charges too, 27 of 424 states fell by over 0.1 eV. This record's search had one more round than was tested there, and how often that still misses a structure wasn't measured.", "To scale any error here, 0.1 eV is 0.95% of this crystal's gap in HSE06. The tests and other runs of ours that the methods' notes cite mostly used earlier builds of the programs."], "on r²SCAN": ["Aligned by the mean electrostatic potential, HSE06's valence-band top lies 1.18 eV below r²SCAN's, and its conduction-band bottom 0.26 eV above r²SCAN's, whose gap is 9.08 eV with the supercell's settings. Unless it is said below, a deep level stays put while those edges move, so its depth changes by that edge's shift.", "With r²SCAN, VASP also relaxed the states that are stable or nearly so in a larger supercell, of 152 atoms whose images lie 12.5 Å apart, and corrected them likewise. That changed their energies by −0.05 eV at +3, −0.05 eV at +2, −0.07 eV at +1, −0.18 eV at 0 and −0.31 eV at −1. The results include those changes, while the structures and the relaxation that follows a capture are the first cell's. Any other charge takes the change of the nearest one that was repeated, or of that one's earlier structure where the larger cell chose another. Counting from the valence-band top, and with the structures that the larger cell chose, the first cell alone gave (+2/+1) at 2.09 eV; (+1/0) at 7.28 eV; (0/−1) at 7.37 eV. A still larger cell might move (+1/0) and (0/−1) by up to as much again, either way.", "At a charge of +2, with one unpaired electron and 71% of the atoms' spin on one Au, it has 6 F at 2.09 to 2.48 Å. At a charge of +1, it has 9 F at 2.26 to 2.58 Å. At a charge of 0, with one unpaired electron and 63% of the atoms' spin on one Au, it has 12 F at 2.39 to 2.88 Å. At a charge of −1, it has 2 Al at 2.35 to 2.42 Å and 8 F at 2.43 to 2.85 Å, and one F atom has moved 2.2 Å away from it.", "At a charge of 0 the defect can capture a hole from the valence-band top, which frees 7.17 eV. The atoms then move, by 1.7 amu^½ Å in mass-weighted distance, and give 1.61 eV to phonons, so the emission peaks at 5.56 eV. Of that relaxation, 0.69 eV is the correction for the cell's size, mostly for the ions' polarisation beyond it. The motion and its forces are only those within the cell. By the forces that set off that motion, the phonons' mean energy is 62 meV, and so the Huang–Rhys factor is 26. That makes the band 0.74 eV wide at half its height in the cold, and 0.82 eV at 300 K. The two states' parabolas cross 4.8 eV up, which is the classical barrier to capture without light. Any error in HSE06's gap passes into these energies. Stiff modes rule the phonons' mean energy, so the Huang–Rhys factor is a lower bound. This isn't the light of a transition within Au's own d or f shells, which wasn't calculated. The hole is taken from its band's edge, though by this method it first traps itself in this crystal, by 1.62 eV, which would lower the zero-phonon line by as much. In our tests of an earlier version of this method in GaN, emission peaks were 0.15 to 0.9 eV too low, or 4 to 26% of its gap.", "Where Au has a partly filled d or f shell, its levels are less sure, since r²SCAN misplaces such a shell.", "With the Fermi level less than 1.22 eV above the valence-band top its energy is below zero, so it would form until it had pushed the Fermi level back.", "The size correction reaches 5.1 eV in the first supercell, so the energy at a charge of +3 and +2 is less sure. The charge 0 is stable by only 0.03 eV, which is within this method's error, so it may not be stable at all. HSE06 often makes so wide a gap too narrow, by a few tenths of an eV or, in the widest, by over 2 eV, so levels may lie further from one edge or both than is given, and one just inside the true gap may be missed. The edges' error also passes into the formation energies of charged states, and of those with a shallow or localised carrier.", "The chemical potentials rest on energies at 0 K in r²SCAN, by our DFT code, of the elements, the host and any competing phases, each relaxed within its symmetry and searched for lower magnetic states in small cells. Those phases were picked from lists of known and predicted crystals by earlier calculations and learned potentials' estimates, so one may have been missed. Unmeasured cells that seem to be only the host with a little of the guest weren't counted.", "At a charge of −1 it has pushed one F so far that it may have taken that atom's site, and left that atom as the interstitial. The two may then cost less apart.", "Only the nearest neighbours are listed, so longer bonds may be left out."], "on HSE06": ["Our DFT code then relaxed the perfect cell and seven of the defect's structures in HSE06, on the same lattice. The perfect cell's atoms moved by up to 0.01 Å, which gained 0.02 eV, and the defect's structures were given the same moves beforehand. The valence-band top and the gap of 10.54 eV are HSE06's by our DFT code for the crystal's own cell, whose atoms were relaxed likewise, but on a k-mesh and with its symmetry kept. That widened the gap by 0.03 eV.", "At each structure's end our DFT code searched for a lower electronic state, with the net spin free. The atoms were held in that search, so it can miss a state that is lower only once they have moved. For the states that count it found none more than 0.03 eV lower.", "At a charge of −1 the defect was also relaxed from the structure and spin that it has in DD-RSH-CAM, which gave the state that counts, whose gain on relaxing is from there.", "With r²SCAN, VASP also relaxed the states that are stable or nearly so in a larger supercell, of 152 atoms whose images lie 12.5 Å apart, and corrected them likewise. That changed their energies by −0.05 eV at +3, −0.05 eV at +2, −0.07 eV at +1, −0.18 eV at 0 and −0.31 eV at −1. HSE06 wasn't run in that cell, and its energies at those charges are given the same changes. A still larger cell might move a level by up to as much again, either way. Any other charge takes the change of the nearest one that was repeated, or of that one's earlier structure where the larger cell chose another.", "As the Fermi level rises through the gap, the defect's charge goes from +2 to +1, then −1. (+2/+1) lies 1.94 eV above the valence-band top and 8.61 eV below the conduction-band bottom. (+1/−1) lies 7.28 eV above the valence-band top and 3.27 eV below the conduction-band bottom. It takes more than one electron at once, but there the charge 0 lies 0.05 eV higher, so near that a negative U isn't shown.", "Counting from the valence-band top, the study from r²SCAN's energies, in HSE06's gap of 10.52 eV on r²SCAN's structure, has (+2/+1) at 2.06 eV; (+1/0) at 7.17 eV; (0/−1) at 7.24 eV.", "At a charge of +2, with one unpaired electron and 73% of the atoms' spin on one Au, it has 6 F at 2.08 to 2.45 Å. At a charge of +1, it has 9 F at 2.26 to 2.57 Å. At a charge of −1, it has 3 F at 2.30 to 2.73 Å and 2 Al at 2.34 to 2.47 Å, and 2 F atoms have moved 1.9 to 2.5 Å off their sites.", "The defect's own relaxation in HSE06 gained 0.07 eV at +3, 0.01 eV at +2, 0.01 eV at +1, 0.01 eV at 0 and 0.50 eV at −1.", "The following capture's numbers are only for information, and aren't settled, since one of its two states isn't counted as stable. At a charge of −1 the defect can capture a hole from the valence-band top, which frees 7.22 eV. The atoms then rearrange, by 22.7 amu^½ Å in mass-weighted distance, and give 2.64 eV to phonons, so the emission peaks at 4.58 eV. Of that relaxation, 0.66 eV is the correction for the cell's size, mostly for the ions' polarisation beyond it. The motion and its forces are only those within the cell. An atom moves by 1.5 Å or more, even to the nearest copy of the final structure. Any error in HSE06's gap passes into these energies. So this capture's relaxation may include a step from one well to another, which one pair of parabolas doesn't describe, and no phonon energy, Huang–Rhys factor, barrier or width is given. This capture is at the level (0/−1), 7.22 eV above the valence-band top and 3.32 eV below the conduction-band bottom. That isn't among the levels above, since the state at a charge of 0 misses being stable by 0.05 eV where it comes nearest. In that state, with one unpaired electron and 52% of the atoms' spin on one Au, it has 12 F at 2.39 to 2.87 Å.", "Where Au has a partly filled d or f shell, its levels are less sure, since its starting structures and spins come from semilocal functionals, and a hybrid too can misplace such a shell.", "HSE06 often makes so wide a gap too narrow, by a few tenths of an eV or, in the widest, by over 2 eV, so levels may lie further from one edge or both than is given, and one just inside the true gap may be missed.", "Only the nearest neighbours are listed, so longer bonds may be left out."], "on DD-RSH-CAM": ["Our DFT code then relaxed the perfect cell and six of the defect's structures in DD-RSH-CAM, on the same lattice. The perfect cell's atoms moved by up to 0.14 Å, which gained 0.98 eV, and the defect's structures were given the same moves beforehand. The valence-band top and the gap of 15.53 eV are DD-RSH-CAM's by our DFT code for the crystal's own cell, whose atoms were relaxed likewise, but on a k-mesh and with its symmetry kept. That widened the gap by 0.12 eV. DD-RSH-CAM's share of exact exchange falls from 100% at short range to 51% at long range, which is the inverse of the crystal's electronic permittivity, and is half way between at 0.3 Å.", "At each structure's end our DFT code searched for a lower electronic state, with the net spin free. The atoms were held in that search, so it can miss a state that is lower only once they have moved. For the states that count it found none more than 0.03 eV lower.", "With r²SCAN, VASP also relaxed the states that are stable or nearly so in a larger supercell, of 152 atoms whose images lie 12.5 Å apart, and corrected them likewise. That changed their energies by −0.05 eV at +3, −0.05 eV at +2, −0.07 eV at +1, −0.18 eV at 0 and −0.31 eV at −1. DD-RSH-CAM wasn't run in that cell, and its energies at those charges are given the same changes. A still larger cell might move a level by up to as much again, either way. Any other charge takes the change of the nearest one that was repeated, or of that one's earlier structure where the larger cell chose another.", "Its levels in DD-RSH-CAM aren't settled, since not every run finished soundly.", "Counting from the valence-band top, the study from r²SCAN's energies, in HSE06's gap of 10.5 eV, has (+2/+1) at 2.06 eV; (+1/0) at 7.17 eV; (0/−1) at 7.24 eV. That puts (+2/+1) 8.45 eV, (+1/0) 3.34 eV and (0/−1) 3.28 eV below HSE06's conduction-band bottom.", "These further numbers aren't settled. A state at a charge of +2 isn't counted, since in the hybrid even the atoms far from the defect moved a long way. If it is counted, then by DD-RSH-CAM's own states, at +3, +2, +1, 0 and −1, (+3/+2) lies 1.50 eV above the valence-band top, (+2/+1) lies 5.31 eV above the valence-band top, (+1/0) lies 4.53 eV below the conduction-band bottom and (0/−1) lies 4.30 eV below the conduction-band bottom."]}, "run_times": ["HSE06 single point, with a search for lower states, in our DFT code, 2 runs (64 to 65 atoms): 109 to 329 s each on 8 vCPUs (AMD EPYC, Intel Xeon).", "HSE06 relaxation, with a search for lower states, in our DFT code, 9 runs (64 to 65 atoms): 71 to 921 s each on 8 vCPUs (AMD EPYC, Intel Xeon).", "HSE06 band edges of the host in our DFT code (8 atoms): 6 s on 16 vCPUs (AMD EPYC).", "HSE06 relaxation of the host's own cell in our DFT code (8 atoms): 19 s on 8 vCPUs (AMD EPYC).", "HSE06 band edges of the host in our DFT code (8 atoms): 10 s on 8 vCPUs (AMD EPYC).", "DD-RSH-CAM single point, with a search for lower states, in our DFT code (64 atoms): 190 s on 8 vCPUs (AMD EPYC).", "DD-RSH-CAM relaxation, with a search for lower states, in our DFT code, 8 runs (64 to 65 atoms): 182 to 2,777 s each on 8 vCPUs (AMD EPYC, Intel Xeon).", "DD-RSH-CAM band edges of the host in our DFT code (8 atoms): 11 s on 16 vCPUs (AMD EPYC).", "DD-RSH-CAM relaxation of the host's own cell in our DFT code (8 atoms): 32 s on 8 vCPUs (AMD EPYC).", "DD-RSH-CAM band edges of the host in our DFT code (8 atoms): 18 s on 8 vCPUs (AMD EPYC).", "HSE06 single point of a reference in our DFT code (1 atoms): 15 s on 8 vCPUs (AMD EPYC).", "r²SCAN single point, with a search for lower states, in our DFT code, 5 runs (64 to 65 atoms): 21 to 47 s each on 8 vCPUs (AMD EPYC, Intel Xeon).", "r²SCAN single point of a reference in our DFT code (1 atoms): 20 s on 8 vCPUs (Intel Xeon).", "G₀W₀ of the host in our DFT code (8 atoms): 5 s on 16 vCPUs (AMD EPYC).", "G₀W₀ of a doped supercell in our DFT code, 2 runs (65 atoms): 22 to 80 s each on 16 vCPUs (AMD EPYC)."]}